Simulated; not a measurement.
{"formula": "C13H9N5O5Zn", "space_group": "C2/c", "property": "refractive index and optical absorption", "method": {"name": "r²SCAN+rVV10 by independent particles, moved to HSE06's gap, without excitons, local fields, phonons or spin–orbit coupling", "program": "dft", "known_error": "In our tests on 54 crystals with direct gaps over 1.2 eV, it missed the refractive index measured below the gap by 3% on average, while Abbe numbers were about a quarter too high, and absorption near the edge was often only half the measured."}, "notes": ["Local fields, which are strong in a molecule or a molecular ion, would lower the index most along its bonds, and can halve the birefringence, though they hardly changed a carbonate's.", "Coordinates of k are in the reciprocal axes of the conventional cell.", "The remaining notes are on the crystal's structure and ground state.", "The gap in r²SCAN+rVV10 is typically 20 to 30% too narrow, by our tests."], "structure": {"cell": {"a": 12.258, "b": 13.671, "c": 7.482, "beta": 94.46}, "sites": [["Zn", "4a", 0, 0, 0], ["C", "4e", 0, 0.1753, 0.25], ["C", "4e", 0, 0.2854, 0.25], ["C", "4e", 0, 0.4886, 0.25], ["C", "8f", 0.0812, 0.3355, 0.1676], ["C", "8f", 0.0838, 0.4372, 0.1765], ["C", "8f", 0.178, 0.4104, 0.5867], ["C", "8f", 0.2204, 0.1079, 0.466], ["C", "8f", 0.2289, 0.0483, 0.9234], ["O", "4e", 0, 0.9113, 0.25], ["O", "8f", 0.0398, 0.134, 0.1199], ["O", "8f", 0.0881, 0.227, 0.7497], ["N", "4e", 0, 0.817, 0.25], ["N", "8f", 0.1632, 0.0215, 0.4715], ["N", "8f", 0.1726, 0.4896, 0.113], ["H", "4e", 0, 0.5677, 0.25], ["H", "8f", 0.1109, 0.3618, 0.6058], ["H", "8f", 0.1416, 0.2941, 0.1015], ["H", "8f", 0.1849, 0.1761, 0.5038], ["H", "8f", 0.2059, 0.1239, 0.9042]], "relaxed_in": "r²SCAN+rVV10", "starting_structure": "a measured one from the Crystallography Open Database"}, "values": {"refractive_index_at_long_wavelengths": 1.84, "electronic_permittivity": 3.37, "refractive_index_at_589_nm": 1.89, "refractive_index_at_589_nm_by_polarisation": {"at 27° from c": 1.57, "along b": 1.99, "at 23° from a": 2.07}, "birefringence_at_long_wavelengths": 0.447, "birefringence_at_589_nm": 0.507, "abbe_number": 21, "onset_of_direct_absorption_at_1_per_μm_eV": 4.32, "onset_above_band_gap_eV": 0.16, "onset_of_direct_absorption_at_10_per_μm_eV": 4.36, "direct_absorption_at_589_nm_per_μm": 0, "efficiency_of_an_ideal_solar_cell_0.5_μm_thick_by_direct_absorption_percent": 0.0}, "ground_state": {"method": "r²SCAN+rVV10", "program": "dft", "energy_above_hull_meV_per_atom": 321, "magnetic_order": "none"}, "notes_on_the_results": {"notes": ["Every transition is moved up by 0.86 eV, which makes the least direct gap 4.24 eV, as in HSE06. The band gap in HSE06 is 4.16 eV, and without phonons nothing is absorbed between the two.", "The transition across r²SCAN+rVV10's least direct gap, at a point near k = (0.15, 0, −0.1), is forbidden or nearly so: its Kane energy 2|p|²/m is under 0.01 eV. The first transition at that point whose mean Kane energy is 1 eV or more lies 0.71 eV higher.", "Some polarisation reaches 1 per μm at 4.31 eV, and at 4.40 eV all of them do, a spread of 0.09 eV. The first polarisation lies at 23° from a and the last at 25° from c, 87° apart.", "Up to 11 eV, the mean ε₂, smoothed by 0.1 eV, has 5 peaks, of which the lowest in energy and the most prominent are 2.4 at 4.5 eV, 4.0 at 5.6 eV, 3.4 at 6.7 eV and 1.4 at 8.8 eV.", "The onsets share the error of HSE06's gap. In our tests on crystals other than halides to which it gave 4 to 6 eV, HSE06 missed 14 measured band gaps by 0.4 eV on average, nearly always too narrow, and 28 edges of absorption by as much, either way."]}, "run_times": {"this_property": ["HSE06 single point with band energies (66 atoms, 8 k-points, bands at 4 k-points): 36 s on 16 vCPUs (AMD EPYC).", "r²SCAN+rVV10 single point with independent-particle optics (66 atoms, 30 k-points, 15-point k-mesh for the optics, 283 bands, k·p interpolation between the k-points): 44 s on 16 vCPUs (AMD EPYC).", "r²SCAN+rVV10 single point with independent-particle optics (66 atoms, 30 k-points, 1 k-point for the optics, 91 empty bands): 34 s on 16 vCPUs (AMD EPYC).", "Together these used 30 vCPU-minutes."]}}